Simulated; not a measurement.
{"formula": "NbWSeS3", "space_group": "Pm", "property": "electric field gradients and quadrupole couplings", "method": {"name": "r²SCAN+rVV10", "program": "dft", "known_error": "In our tests on 74 crystals, 83 quadrupole couplings of various elements lay typically 10% from the measured ones, and within 25% four times in five, though small ones can be far off."}, "notes": ["The gradients are for atoms at rest. Vzz is the tensor's principal value of largest size. A coupling is the size of eQVzz/h, for the isotope's tabulated quadrupole moment Q (Stone, IAEA, INDC(NDS)-0833, 2021). A site's number counts its element's sites in the structure's order.", "Spin–orbit coupling is left out, which can move the gradients at and beside W. In our tests it moved some heavy elements' by next to nothing, and Bi's in Bi₂Se₃ by over half.", "We haven't compared a gradient at W with measurement, so the known error doesn't cover it."], "caution": "Some of these results are doubtful; see the notes after them.", "values": {"sites": {"Nb": {"Vzz_1e21_V_per_m2": -5.83, "asymmetry": 0.01, "Vzz_axis": "at 48° to its shortest bond (to S)", "isotope": "93Nb", "quadrupole_coupling_size_MHz": 45.1, "highest_NQR_line_MHz": 7.52}, "W": {"Vzz_1e21_V_per_m2": -16.7, "asymmetry": 0.06}, "Se": {"Vzz_1e21_V_per_m2": -11.2, "asymmetry": 0.57}, "S1": {"Vzz_1e21_V_per_m2": -5.11, "asymmetry": 0.46, "isotope": "33S", "quadrupole_coupling_size_MHz": 8.57, "highest_NQR_line_MHz": 4.43}, "S2": {"Vzz_1e21_V_per_m2": 3.13, "asymmetry": 0.81, "isotope": "33S", "quadrupole_coupling_size_MHz": 5.26, "highest_NQR_line_MHz": 2.9}, "S3": {"Vzz_1e21_V_per_m2": 3.76, "asymmetry": 0.97, "isotope": "33S", "quadrupole_coupling_size_MHz": 6.32, "highest_NQR_line_MHz": 3.62}}}, "structure": {"cell": {"a": 5.713, "b": 3.295, "c": 6.476, "beta": 107.09}, "sites": [["Nb", "1a", 0, 0, 0], ["W", "1b", 0.4811, 0.5, 0.0006], ["Se", "1a", 0.7424, 0, 0.271], ["S", "1a", 0.5718, 0, 0.7607], ["S", "1b", 0.0772, 0.5, 0.747], ["S", "1b", 0.2454, 0.5, 0.2525]], "relaxed_in": "r²SCAN+rVV10", "starting_structure": "a calculated one, made by putting other elements into a structure from the Materials Project or the Crystallography Open Database and relaxing it with the learned potential PET-OMat"}, "ground_state": {"method": "r²SCAN+rVV10", "program": "dft", "energy_above_hull_meV_per_atom": 27, "magnetic_order": "none"}, "notes_on_the_results": {"notes": ["By Löwdin's projections, Nb's d orbitals hold 4.11 electrons, and dxy + dx²−y² − (dxz + dyz)/2 − dz² is +0.06, with z along the axis of Vzz. These counts move charge from anions to cations, so they compare only between sites with like neighbours, and to about 0.03 electron. A positive imbalance makes Vzz more positive, but uneven p orbitals, which aren't counted, often outweigh it.", "At W, Se, S1, S2 and S3, a coarser mesh of k-points may change the gradient by up to a quarter, or by 0.04 × 10²¹ V/m² where it is small.", "Where the asymmetry is near 1, Vzz's sign and axis say little."]}, "run_times": {"this_property": ["r²SCAN+rVV10 single point with electric field gradients, 2 runs (6 atoms): 23 s (1,584 k-points) and 38 s (3,432 k-points) on 16 vCPUs (AMD EPYC).", "r²SCAN+rVV10 single point (6 atoms, 756 k-points): 17 s on 16 vCPUs (AMD EPYC).", "Together these used 21 vCPU-minutes."]}}